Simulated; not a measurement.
{"formula": "Tl3Ge2Cl7", "space_group": "I4/mmm", "property": "relaxed structure and formation energy", "method": {"name": "r²SCAN+rVV10", "program": "our DFT code"}, "notes": ["A learned potential took the relaxation's first steps, and DFT finished it. No distortion of lower symmetry was looked for, except any that an order of spins or orbitals brings, so the crystal may be unstable against one.", "The values with spin–orbit coupling rest on a further run, with no atom moved. All the others leave it out. In our tests on six compounds, our DFT code and VASP differed by 0.01 eV per atom on average in the coupling's effect on the formation energy.", "The hull is built from a list of measured and predicted phases of these elements, in the same method. Most of those were relaxed by a learned potential and then loosely by DFT, which in a few left the potential's cell as it was.", "Without spin–orbit coupling, which lowers free atoms of Tl, Pb, Bi and Po, the cohesive energy is too high.", "A label such as Tl1 counts that element's sites, in the structure's order.", "The formation energy is relative to hcp Tl, diamond Ge and Cl₂ molecules.", "Our list of phases has no other structure of this formula, so none was compared.", "Without spin–orbit coupling, the gap in r²SCAN+rVV10 of a halide of Tl or Pb is typically about 10% too narrow."], "structure": {"cell": {"a": 5.144, "c": 25.9}, "sites": [["Tl", "2a", 0, 0, 0], ["Tl", "4e", 0, 0, 0.1814], ["Ge", "4e", 0, 0, 0.3984], ["Cl", "2b", 0, 0, 0.5], ["Cl", "4e", 0, 0, 0.2989], ["Cl", "8g", 0, 0.5, 0.0974]], "relaxed_in": "r²SCAN+rVV10", "before_relaxation": {"source": "a calculated one from the Alexandria database", "space_group": "I4/mmm", "cell": {"a": 5.267, "c": 26.423}, "sites": [["Tl", "2a", 0, 0, 0], ["Tl", "4e", 0, 0, 0.1821], ["Ge", "4e", 0, 0, 0.3978], ["Cl", "2b", 0, 0, 0.5], ["Cl", "4e", 0, 0, 0.3], ["Cl", "8g", 0, 0.5, 0.0993]]}}, "values": {"formation_energy_eV_per_atom": -1.059, "energy_above_hull_meV_per_atom": 61, "cohesive_energy_eV_per_atom": 3.09, "band_gap_eV": 1.26, "gap_is_direct": true, "least_direct_gap_eV": 1.26, "density_g_per_cm3": 4.88, "volume_Å3_per_atom": 28.55, "magnetic_order": "none", "formation_energy_with_spin_orbit_eV_per_atom": -1.01, "band_gap_with_spin_orbit_eV": 1.19, "least_direct_gap_with_spin_orbit_eV": 1.19, "dimensions_of_bonding": 3, "is_polar": false, "nearest_neighbours_Å": {"Ge–Cl": 2.57, "Tl–Cl": 3.04}, "neighbours": {"Tl1": "12 Cl (8 at 3.60 and 4 at 3.64 Å) [TlCl₁₂ cuboctahedron]", "Tl2": "5 Cl (1 at 3.04 and 4 at 3.37 Å) [4 more Cl at 3.67 Å]", "Ge": "6 Cl (4 at 2.57, 1 at 2.58 and 1 at 2.63 Å) [GeCl₆ octahedron]", "Cl1": "2 Ge at 2.63 Å (180° apart) and 4 Tl at 3.64 Å", "Cl2": "1 Ge at 2.58 Å and 1 Tl at 3.04 Å (Ge–Cl–Tl 180°)", "Cl3": "2 Ge at 2.57 Å (175° apart) and 4 Tl (2 at 3.37 and 2 at 3.60 Å)"}, "lowest_mixture_of_other_formulas": [{"formula": "TlGeCl3", "space_group": "P2_1/m", "share_of_atoms": 0.833, "formation_energy_eV_per_atom": -1.101, "structure_is_from": "Alexandria"}, {"formula": "TlCl", "space_group": "Pm-3m", "share_of_atoms": 0.167, "formation_energy_eV_per_atom": -1.214, "structure_is_from": "the Materials Project"}], "energy_above_that_mixture_meV_per_atom": 61}, "notes_on_the_results": {"notes": ["Through its 12 Cl, Tl1 shares faces with 6 Tl and 8 Ge, and corners with 12 Tl. Through its 5 Cl, Tl2 shares a face with 1 Tl, edges with 4 Ge, and corners with 8 Tl (Tl–Cl–Tl 100 to 176°) and 1 Ge. Through its 6 Cl, Ge shares faces with 4 Tl, edges with 4 Tl, and corners with 1 Tl and 5 Ge (Ge–Cl–Ge 175 to 180°).", "No moments survive from a start with parallel spins.", "The band gap is direct, at the zone-boundary point k = (0.5, 0.5, 0). The valence bands are as high at the zone-boundary point k = (0.5, 0.5, 0.5), to within 0.01 eV. Here k is in the reciprocal axes of the conventional cell."], "on_the_method": {"known_error": "On compounds with a large volume per atom in our tests, it missed measured formation enthalpies by 0.06 eV per atom and volumes by 1.7% on average. Its competing phases and elements may have used any of our builds. Put on one zero, their energies agreed within 0.13 meV per atom in nine of ten, but about one magnetic run in fifty ended in another state."}}, "run_times": {"relaxation_and_ground_state": ["The learned potential PET-MAD, first guess at the structure, which DFT may not use (12 atoms): 9 s on 4 vCPUs (AMD EPYC).", "Our DFT code, r²SCAN+rVV10 single point, 2 runs (12 atoms, 25 k-points): 4 s and 12 s (spin-polarised) on 4 vCPUs.", "Our DFT code, r²SCAN+rVV10 relaxation (12 atoms, 25 k-points, 7 steps): 21 s on 4 vCPUs (Intel Xeon).", "Our DFT code, r²SCAN+rVV10 relaxation (12 atoms, 100 k-points, 3 steps): 6 s on 16 vCPUs (Intel Xeon).", "Our DFT code, r²SCAN+rVV10 single point with band energies, 3 runs (12 atoms, 25 k-points): from 11 s (bands at 8 k-points) to 20 s (bands at 31 k-points) on 4 vCPUs (Intel Xeon), summing to 43 s.", "Our DFT code, r²SCAN+rVV10+SOC single point with band energies (12 atoms, 25 k-points, bands at 7 k-points): 13 s on 16 vCPUs (Intel Xeon).", "Together these used 11 vCPU-minutes."]}}